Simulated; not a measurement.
{"film": "amorphous In–Ga–Zn oxide (In:Ga:Zn = 1:3:2)", "defect": "one added H", "method": "Plane-wave PAW DFT in VASP 6.6.1, with the potentials In_d, Ga_d_GW, Zn, O and H, at 450 eV, in a periodic amorphous cell of about 72 metal atoms, made self-consistent at the one k-point (¼, ¼, ¼). Each run begins with a rough one in PBEsol, which in a charged cell gives a BRMIX warning, as it starts from neutral atoms. Every run is a single point at a structure that r²SCAN relaxed in our DFT code, in a cell that a learned potential had quenched. A defect's structure is a minimum from a search about one site. It needn't be the lowest there, nor its charge the stable one. The cell has one defect for about 100 O, and a uniform background cancels any charge. Its O are matched to the perfect film's by the least movement, which also names any vacant site, and a distance from the defect is from the nearest of that site and its H. r²SCAN and LAK are meta-GGAs, and HSE06 is a screened hybrid. A quadrupole coupling, as NMR sees it, is C_Q = eQV_zz/h, where V_zz is the largest principal value in size of the electric field gradient at the nucleus, with the atoms at rest and no spin. η is that tensor's asymmetry, from 0 to 1, and near 1 the sign of C_Q means little. Q is 2.85783 for ²H, −25.58 for ¹⁷O, 772 for ¹¹⁵In, 107 for ⁷¹Ga and 122 for ⁶⁷Zn, in mb (Pyykkö, Mol. Phys. 116, 1328, 2018), the last good to 8%. The cores are frozen, so their polarisation is left out. The atoms described are any H, any hydroxyl's O, the nearest metal to any H on metal and, where electrons are trapped, the nearby metal or pair of metals whose spheres gain most s electrons in r²SCAN. Beside an H, those must also match the metals that hold the electrons in our DFT code. If that leaves no O or no metal, the most changed one is added, which is that within 4 Å whose 1s level the defect moves most, up or down. In, Ga and Zn count as bonded to O within 2.65, 2.35 and 2.5 Å, and to H within 2.45, 2.2 and 2.25, and H to O within 1.3.", "film's_making": "The film is modelled by 8 cubic, periodic and stoichiometric cells of 168 atoms, with no surface and no hydrogen of their own. A learned potential cooled each from a melt, at 10 K/ps from 1,900 to 700 K, at no pressure. r²SCAN relaxed the cells to zero pressure, though a cube keeps a shear stress of about 1 GPa, and aged them: it put a vacancy (neutral, and +2) or a proton at each O, or a hydride beside each metal atom, relaxed, undid that and relaxed again, and kept any form that was over 0.04 eV lower with no O–O or metal–metal bond. A wider search can still find lower ones. A sputtered or ALD film isn't made so, and its structure may differ.", "known_errors": "Against PySCF's r²SCAN with all electrons in 11 small molecules, the gradients at In, Ga and Zn were on average 10 to 12% too small with the usual potentials, and 2 to 4% with semicore ones, which free the next s and p shells. With either they were about 4% too small at O, and 3% too large at H. In four cells of amorphous InGaZnO₄, semicore potentials raised In's by 10%, Ga's by 9% and Zn's by 4%. No value here is corrected for that. In five defects' cells with the usual potentials, a cutoff of 600 eV or four k-points moved an element's in r²SCAN by under 1% on average. No larger cell was tried, and no second code has repeated a film.", "lab_check": "Against seven measured couplings of Zn, Ga and O in crystalline oxides and hydroxides, r²SCAN's median miss was 20%, which misses our bar of 15%, LAK's 20% and HSE06's 18%. r²SCAN's were 20 to 26% too small at three Ga, 43% at the one Zn, and up to 17% too large at three O. With semicore potentials, which we tried afterwards, its median miss was 18%. We found none at In or H, or in a film.", "series": "Quadrupole couplings: added H atoms in amorphous In–Ga–Zn oxide (In:Ga:Zn = 1:3:2)", "cell": {"name": "cell 8, site 142", "atoms_with_no_defect": "In12 Ga36 Zn24 O96", "side_Å": 12.84, "film's_density_g/cm³": 5.48}, "charge": "−1", "hydrogen_is": "a hydroxyl", "atoms_within_4_Å_of_the_defect_or_described_below,_by_their_numbers_in_this_cell,_xyz_in_Å": "H 168: 0.00 0.00 0.00; O 154: 0.20 0.52 -0.80; O 114: -1.83 0.50 1.17; O 81: 0.02 -2.14 0.62; Ga 14: -0.90 2.16 -0.63; O 119: 1.39 -0.06 2.19; Ga 16: 2.26 0.37 -1.38; Ga 15: -2.43 -1.04 0.38; Zn 68: -0.52 0.18 2.65; O 96: -0.04 2.56 0.98; Zn 58: 1.88 -1.63 1.17; In 7: -0.65 -0.31 -2.72; O 109: -2.21 -1.07 -1.48; O 140: 2.57 -1.33 -0.67; O 142: 2.75 1.63 -0.04; Zn 54: 0.22 -3.08 -0.94; O 123: 1.40 0.04 -2.97; Ga 42: 1.78 2.74 1.00; O 103: 0.18 3.33 -1.74; O 130: -1.27 -1.57 3.21; O 146: -2.65 -2.92 0.62; In 6: -3.42 2.24 -1.57", "about_this_form": ["Its H is bonded as at charge +1, and metals nearby trap the two further electrons. Except in Ga-rich films with no In, such forms nearly always lie over their site's form at +1 in HSE06, even with the Fermi level at the conduction edge.", "The film doesn't go back once this defect is undone, so its changes include a lasting rearrangement."], "nuclei": [{"nucleus": "²H of atom 168", "is": "a hydroxyl's H", "neighbours_(and_how_many_O_each_metal_has)": "nearest O at 0.973 and 2.22 Å; its O has Ga at 1.98 Å (3 O), Ga at 2.14 Å (5 O), In at 2.26 Å (5 O)", "C_Q_MHz": {"r²SCAN": 0.274, "LAK": 0.274, "HSE06": 0.275}, "η": {"r²SCAN": 0.03, "LAK": 0.03, "HSE06": 0.03}}, {"nucleus": "¹⁷O of atom 154", "is": "a hydroxyl's O", "neighbours_(and_how_many_O_each_metal_has)": "Ga at 1.98 Å (3 O), Ga at 2.14 Å (5 O), In at 2.26 Å (5 O); H at 0.973 Å", "from_the_defect_Å": 0.97, "in_the_perfect_film": "Ga at 1.78 Å (4 O), In at 2.04 Å (5 O), In at 2.13 Å (5 O)", "moved_from_there_Å": 2.51, "in_the_perfect_film_in_r²SCAN": {"C_Q_MHz": 5.76, "η": 0.42}, "C_Q_MHz": {"r²SCAN": -5.67, "LAK": -5.98, "HSE06": -5.65}, "η": {"r²SCAN": 0.44, "LAK": 0.39, "HSE06": 0.44}}, {"nucleus": "⁷¹Ga of atom 14", "is": "a metal with a share of the trapped electrons", "neighbours": "O at 1.87, 1.94 and 1.98 Å; nearest metal In at 2.69 Å", "from_the_defect_Å": 2.42, "in_the_perfect_film": "O at 1.78, 1.83, 1.84 and 1.88 Å; nearest metal In at 2.92 Å", "moved_from_there_Å": 0.61, "s_electrons_gained_in_r²SCAN": 0.11, "in_the_perfect_film_in_r²SCAN": {"C_Q_MHz": -18.9, "η": 0.48}, "C_Q_MHz": {"r²SCAN": -30.7, "LAK": -32.6, "HSE06": -31.5}, "η": {"r²SCAN": 0.32, "LAK": 0.3, "HSE06": 0.32}}, {"nucleus": "¹¹⁵In of atom 6", "is": "a metal with a share of the trapped electrons", "neighbours": "O at 2.20, 2.23, 2.25 and 2.27 Å; nearest metal Ga at 2.69 Å", "from_the_defect_Å": 4.38, "in_the_perfect_film": "O at 2.04, 2.12, 2.13, 2.16 and 2.18 Å; nearest metal Ga at 3.00 Å", "moved_from_there_Å": 0.44, "s_electrons_gained_in_r²SCAN": 0.09, "in_the_perfect_film_in_r²SCAN": {"C_Q_MHz": -119, "η": 0.82}, "C_Q_MHz": {"r²SCAN": -211, "LAK": -218, "HSE06": -225}, "η": {"r²SCAN": 0.75, "LAK": 0.71, "HSE06": 0.74}}], "other_atoms_within_4_Å": {"columns": "the atom (and its neighbours), its distance from the defect in Å, C_Q in MHz in the perfect film in r²SCAN, the same here in r²SCAN, LAK and HSE06, and η here in r²SCAN", "rows": ["O 114 (InGaZn) 2.22 4.87 -3.53 -3.48 -3.63 0.95", "O 81 (InZn2) 2.23 -2.57 -2.31 -2.27 -2.30 0.32", "O 119 (GaZn2) 2.60 4.50 4.90 4.49 5.06 0.44", "Ga 16 (5 O, was 4 O) 2.67 14.9 18.9 19.1 19.5 0.85", "Ga 15 (4 O) 2.67 -26.6 25.4 25.7 26.2 0.90", "Zn 68 (4 O) 2.70 24.8 18.4 18.6 18.4 0.35", "O 96 (Ga3) 2.74 6.55 6.37 6.09 6.53 0.37", "Zn 58 (4 O) 2.75 14.3 15.2 15.5 15.5 0.47", "In 7 (5 O) 2.82 285 -108 -108 -114 0.56", "O 109 (InGa2) 2.86 5.78 6.03 5.73 6.23 0.41", "O 140 (Ga2Zn) 2.97 5.63 5.40 5.05 5.58 0.48", "O 142 (Ga3) 3.20 6.03 5.45 5.09 5.67 0.33", "Zn 54 (3 O) 3.23 46.1 49.2 49.8 50.1 0.70", "O 123 (InGaZn, was InGa2) 3.28 5.12 3.95 3.55 4.17 0.39", "Ga 42 (4 O) 3.42 -8.9 -8.9 -9.0 -9.2 0.91", "O 103 (Ga2Zn) 3.76 4.06 -4.23 -3.98 -4.37 0.94", "O 130 (InZn2) 3.79 5.56 5.57 5.16 5.77 0.47", "O 146 (In2GaZn) 4.00 -2.90 -2.80 -2.77 -2.78 0.63"]}, "run_times": ["r²SCAN ground state, with core levels and field gradients, in VASP, 2 runs (168 to 169 atoms): 898 to 1,010 s each on 16 vCPUs (AMD EPYC, Intel Xeon).", "LAK ground state, with core levels and field gradients, in VASP (169 atoms): 886 s on 16 vCPUs (Intel Xeon).", "HSE06 ground state, with core levels and field gradients, in VASP (169 atoms): 3,257 s on 16 vCPUs (Intel Xeon)."]}